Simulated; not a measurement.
{"formula": "Sr3Ga3TaSi2O14", "space_group": "P321", "property": "relaxed structure and ground state", "method": {"name": "r²SCAN+D4", "program": "dft", "in_general": "The crystal is relaxed with density functional theory in a plane-wave PAW code, using r²SCAN+D4, with spin. That is r²SCAN, a meta-GGA functional, with the D4 correction for dispersion forces. DFT starts from a learned potential's guess (PET-MAD or PET-OMat) where that lies near the starting structure, and from the starting structure too where the guess goes far. A few collinear magnetic orders are tried wherever a moment survives, and the relaxation keeps the starting symmetry unless such an order lowers it. All this is at 0 K, for perfectly ordered crystals, without zero-point energy, spin–orbit coupling or a Hubbard U. D4 adds an attraction between pairs of atoms, whose strength goes by their elements, their numbers of neighbours and their estimated charges, and a term for triples. For many elements the pairs' strength can change abruptly with the number of neighbours, which put steps of up to 40 meV per atom in the energies of their measured crystals as we scaled the cells. Such steps turned up with Be, Na, Mg, K, Ca, Cr, Mn, Fe, Co, Ni, Rb, Sr, Tc, Ru, Pd, In, Sn, Cs, Ba, Eu, Re, Os, Tl and Pb, though seldom with some of them. Smaller ones, of up to about 7 meV per atom, also turned up with some of the other elements, most often Mo and W."}, "notes": ["The dispersion term of r²SCAN+D4 can change abruptly with an atom's number of neighbours. As we scaled measured crystals' cells, this put steps of up to 14 meV per atom in the energies of some with Sr. We didn't check this crystal or its elements' references for such a step. One could make its cell and energy wrong."], "structure": {"cell": {"a": 8.277, "c": 5.069}, "sites": [["Sr", "3e", 0.4289, 0, 0], ["Ga", "3f", 0.7463, 0, 0.5], ["Ta", "1a", 0, 0, 0], ["Si", "2d", "1/3", "2/3", 0.5362], ["O", "2d", "1/3", "2/3", 0.2214], ["O", "6g", 0.094, 0.2221, 0.2314], ["O", "6g", 0.1669, 0.6932, 0.6702]], "relaxed_in": "r²SCAN+D4", "starting_structure": "a measured one from the Crystallography Open Database", "before_relaxation": {"space_group": "P321", "cell": {"a": 8.293, "c": 5.078}, "sites": [["Sr", "3e", 0.4292, 0, 0], ["Ga", "3f", 0.7464, 0, 0.5], ["Ta", "1a", 0, 0, 0], ["Si", "2d", "1/3", "2/3", 0.5341], ["O", "2d", "1/3", "2/3", 0.219], ["O", "6g", 0.0945, 0.2208, 0.2307], ["O", "6g", 0.1675, 0.6933, 0.669]]}}, "values": {"volume_Å3_per_atom": 13.08, "density_g_per_cm3": 5.15, "formation_energy_eV_per_atom": -2.962, "band_gap_eV": 4.74, "least_direct_gap_eV": 4.81, "magnetic_order": "none"}, "measured": ["Measured at an unlisted temperature: a = 8.293 Å and c = 5.078 Å (Takeda et al., Materials Research Bulletin 35, 245, 2000; COD 1526739). The relaxed volume is 0.6% smaller. In the measured cell, the relaxed fractional coordinates put every atom within 0.02 Å of its measured place."], "notes_on_the_results": {"notes": ["Relaxed Sr₃Ga₃TaSi₂O₁₄: space group P321, 23 atoms in the primitive cell, 13.08 Å³ per atom, 5.15 g/cm³", "Neighbours: Sr has 8 O at 2.50 to 2.91 Å. Ga has 4 O (2 at 1.82 and 2 at 1.86 Å) [GaO₄ tetrahedron, angles 104 to 129°]. Ta has 6 O at 1.98 Å [TaO₆ octahedron, angles 86 to 97°]. Si has 4 O (1 at 1.60 and 3 at 1.65 Å) [SiO₄ tetrahedron, angles 104 to 114°]. O1 has 1 Si at 1.60 Å and 3 Sr at 2.70 Å. O2 has 1 Ga at 1.82 Å, 1 Ta at 1.98 Å (Ga–O–Ta 120°) and 1 Sr at 2.50 Å. O3 has 1 Si at 1.65 Å, 1 Ga at 1.86 Å (Si–O–Ga 128°) and 2 Sr at 2.54 and 2.91 Å. The shortest Ga–Si distance is 3.15 Å, Ga–Ta 3.29 Å, Sr–Si 3.40 Å, Sr–Ta 3.55 Å, Ga–Ga 3.64 Å and Sr–Ga 3.65 Å.", "Formation energy: −2.962 eV per atom, from fcc Sr (space group Fm-3m, ferromagnetic in r²SCAN+D4, unlike the real metal; the moments lower it by about 8 meV per atom), α-Ga (space group Cmce), bcc Ta (space group Im-3m), Si (space group Fd-3m) and O₂ molecules.", "Magnetism: no moments survive from a start with parallel spins.", "Band gap (r²SCAN+D4): 4.74 eV, indirect, from a point near k = (0, 0, 0.33) to Γ. The least direct gap is 4.81 eV, at Γ. Here k is in the reciprocal axes of the conventional cell."]}, "run_times": {"this_calculation": ["r²SCAN+D4 single point, 2 runs (23 atoms): 27 s (180 k-points) and 40 s (36 k-points, spin-polarised) on 4 vCPUs.", "r²SCAN+D4 relaxation (23 atoms, 36 k-points, 5 steps): 22 s on 4 vCPUs (AMD EPYC).", "r²SCAN+D4 single point with band energies, 2 runs (23 atoms, 36 k-points): 8 s (bands at 35 k-points) and 19 s (bands at 57 k-points) on 16 vCPUs.", "Together these used 13 vCPU-minutes."]}}